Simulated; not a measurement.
{"formula": "Al2SbAs", "space_group": "I-42d", "property": "relaxed structure and formation energy", "method": {"name": "r²SCAN+rVV10", "program": "dft", "known_error": "On compounds with a large volume per atom in our tests, it missed measured formation enthalpies by 0.06 eV per atom and volumes by 1.7% on average."}, "notes": ["A learned potential took the relaxation's first steps, and DFT finished it. No distortion of lower symmetry was looked for, except any that an order of spins or orbitals brings, so the crystal may be unstable against one.", "The values with spin–orbit coupling rest on a further run, with no atom moved. All the others leave it out.", "The hull is built from a list of measured and predicted phases of these elements, in the same method. Most of those were relaxed by a learned potential and then loosely by DFT, which in a few left the potential's cell as it was.", "The formation energy is relative to fcc Al, rhombohedral Sb and grey As.", "Our list of phases has no other structure of this formula, so none was compared.", "The gap in r²SCAN+rVV10 is typically 20 to 30% too narrow, by our tests.", "With spin–orbit coupling a gap in r²SCAN+rVV10 is usually too narrow, so it needn't be nearer the real one than the gap without."], "structure": {"cell": {"a": 5.915, "c": 11.782}, "sites": [["Al", "8d", 0.2764, 0.25, 0.125], ["Sb", "4a", 0, 0, 0], ["As", "4b", 0, 0, 0.5]], "relaxed_in": "r²SCAN+rVV10", "before_relaxation": {"source": "a calculated one from the Alexandria database", "space_group": "I-42d", "cell": {"a": 5.986, "c": 11.922}, "sites": [["Al", "8d", 0.2761, 0.25, 0.125], ["Sb", "4a", 0, 0, 0], ["As", "4b", 0, 0, 0.5]]}}, "values": {"formation_energy_eV_per_atom": -0.404, "energy_above_hull_meV_per_atom": 19, "cohesive_energy_eV_per_atom": 3.74, "band_gap_eV": 1.51, "gap_is_direct": true, "least_direct_gap_eV": 1.51, "density_g_per_cm3": 4.04, "volume_Å3_per_atom": 25.76, "magnetic_order": "none", "formation_energy_with_spin_orbit_eV_per_atom": -0.403, "band_gap_with_spin_orbit_eV": 1.38, "least_direct_gap_with_spin_orbit_eV": 1.38, "dimensions_of_bonding": 3, "is_polar": false, "nearest_neighbours_Å": {"Al–As": 2.47, "Al–Sb": 2.65}, "neighbours": {"Al": "2 As at 2.47 Å and 2 Sb at 2.65 Å", "Sb": "4 Al at 2.65 Å [tetrahedron]", "As": "4 Al at 2.47 Å [AsAl₄ tetrahedron]"}, "shortest_distances_of_other_pairs_Å": {"Al–Al": 3.97}, "lowest_mixture_of_other_formulas": [{"formula": "AlAs", "space_group": "F-43m", "share_of_atoms": 0.5, "formation_energy_eV_per_atom": -0.608, "structure_is_from": "the Materials Project"}, {"formula": "AlSb", "space_group": "F-43m", "share_of_atoms": 0.5, "formation_energy_eV_per_atom": -0.238, "structure_is_from": "the Materials Project"}], "energy_above_that_mixture_meV_per_atom": 19}, "notes_on_the_results": {"notes": ["No moments survive from a start with parallel spins.", "The band gap is direct, at Γ."]}, "run_times": {"relaxation_and_ground_state": ["The learned potential PET-MAD, first guess at the structure, which DFT may not use (8 atoms): 12 s on 4 vCPUs (AMD EPYC).", "r²SCAN+rVV10 single point, 3 runs (8 atoms): from 13 s (200 k-points) to 42 s (75 k-points, spin-polarised) on 4 vCPUs (Intel Xeon), summing to 68 s.", "r²SCAN+rVV10 relaxation (8 atoms, 75 k-points, 4 steps): 37 s on 4 vCPUs (Intel Xeon).", "r²SCAN+rVV10 single point with band energies, 2 runs (8 atoms, 75 k-points): 17 s (bands at 23 k-points) and 22 s (bands at 49 k-points) on 4 vCPUs (Intel Xeon).", "r²SCAN+rVV10+SOC single point with band energies (8 atoms, 32 k-points, bands at 9 k-points): 43 s on 4 vCPUs (Intel Xeon).", "r²SCAN+rVV10+SOC single point with band energies (8 atoms, 32 k-points, with a search for the band edges): 39 s on 16 vCPUs (Intel Xeon).", "Together these used 24 vCPU-minutes."]}}